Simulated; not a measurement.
{"formula": "GaCr5Se8", "space_group": "F-43m", "property": "relaxed structure and formation energy", "method": {"name": "r²SCAN", "program": "dft", "known_error": "On magnetic metals in our tests, it missed measured formation enthalpies by 0.08 eV per atom and volumes by 2% on average. Its competing phases and elements may have used any of our builds. Put on one zero, their energies agreed within 0.13 meV per atom in nine of ten, but about one magnetic run in fifty ended in another state."}, "notes": ["A learned potential took the relaxation's first steps, and DFT finished it. No distortion of lower symmetry was looked for, except any that an order of spins or orbitals brings, so the crystal may be unstable against one.", "The hull is built from a list of measured and predicted phases of these elements, in the same method. Most of those were relaxed by a learned potential and then loosely by DFT, which in a few left the potential's cell as it was.", "In our tests the cohesive energies of 22 transition metals missed by 0.4 eV per atom on average, and a compound carries its elements' errors in proportion.", "The states at the Fermi level are averaged over about 0.1 eV.", "A label such as Cr1 counts that element's sites, in the structure's order.", "Without a U, r²SCAN can turn an insulating sulfide or selenide with moments into a metal, as r²SCAN did GaV₄S₈ in our tests, though most such metals had no gap in HSE06 either.", "r²SCAN can give a metal moments that are too large, or that the real one lacks, and can choose the wrong order.", "r²SCAN's large moments on Cr made several metals' volumes over 5% too large in our tests."], "values": {"formation_energy_eV_per_atom": -0.806, "energy_above_hull_meV_per_atom": 6, "cohesive_energy_eV_per_atom": 3.7, "band_gap_eV": 0.0, "states_at_fermi_level_per_eV_per_atom": 0.05, "unenhanced_sommerfeld_coefficient_mJ_per_K2_per_mol_of_atoms": 0.11, "density_g_per_cm3": 5.34, "volume_Å3_per_atom": 21.34, "magnetic_order": "ferromagnetic", "kind_of_order_is_decided_in_this_method": true, "net_moment_μB_per_formula_unit": 16.96, "dimensions_of_bonding": 3, "is_polar": false, "nearest_neighbours_Å": {"Ga–Se": 2.46, "Cr–Se": 2.48}, "neighbours": {"Ga": "4 Se at 2.46 Å [GaSe₄ tetrahedron]", "Cr1": "4 Se at 2.48 Å [CrSe₄ tetrahedron]", "Cr2": "6 Se (3 at 2.52 and 3 at 2.60 Å) [CrSe₆ octahedron, angles 84 to 94°]", "Se1": "4 Cr (1 at 2.48 and 3 at 2.52 Å)", "Se2": "1 Ga at 2.46 Å and 3 Cr at 2.60 Å"}, "shortest_distances_of_other_pairs_Å": {"Cr–Cr": 3.66}, "lowest_mixture_of_other_formulas": [{"formula": "Cr3Se4", "space_group": "C2/m", "share_of_atoms": 0.75, "formation_energy_eV_per_atom": -0.826, "structure_is_from": "the Materials Project"}, {"formula": "GaCrSe3", "space_group": "Pnma", "share_of_atoms": 0.179, "formation_energy_eV_per_atom": -0.795, "structure_is_from": "the Materials Project"}, {"formula": "GaSe", "space_group": "P6_3/mmc", "share_of_atoms": 0.071, "formation_energy_eV_per_atom": -0.693, "structure_is_from": "the Materials Project"}], "energy_above_that_mixture_meV_per_atom": 6}, "structure": {"cell": {"a": 10.612}, "sites": [["Ga", "4a", 0, 0, 0], ["Cr", "4c", 0.25, 0.25, 0.25], ["Cr", "16e", 0.6218, 0.6218, 0.6218], ["Se", "16e", 0.385, 0.385, 0.385], ["Se", "16e", 0.8664, 0.8664, 0.8664]], "relaxed_in": "r²SCAN", "before_relaxation": {"source": "a calculated one from the Alexandria database", "space_group": "F-43m", "cell": {"a": 10.647}, "sites": [["Ga", "4a", 0, 0, 0], ["Cr", "4c", 0.25, 0.25, 0.25], ["Cr", "16e", 0.6223, 0.6223, 0.6223], ["Se", "16e", 0.3847, 0.3847, 0.3847], ["Se", "16e", 0.8644, 0.8644, 0.8644]]}}, "notes_on_the_results": {"notes": ["Through its 4 Se, Ga shares corners with 12 Cr. Through its 4 Se, Cr1 shares corners with 12 Cr (Cr–Se–Cr 123°). Through its 6 Se, Cr2 shares edges with 6 Cr, and corners with 3 Ga and 3 Cr (Cr–Se–Cr 123°).", "The formation energy is relative to α-Ga, antiferromagnetic bcc Cr and trigonal Se.", "Learned potentials relaxed some other structures of this formula and put them higher, and DFT didn't calculate them. The nearest is in space group C2/m, and is estimated to lie about 60 meV per atom higher.", "The relaxed crystal is itself among the listed phases, one from Alexandria.", "It has no gap, as the valence and conduction bands overlap, by at least 0.31 eV."]}, "run_times": {"relaxation_and_ground_state": ["The learned potential PET-OMat, first guess at the structure, which DFT may not use (14 atoms): 8 s on 4 vCPUs (Intel Xeon).", "r²SCAN single point, 3 runs (14 atoms, spin-polarised): from 16 s (3×3×3 k-mesh) to 26 s (6×6×6 k-mesh, light settings) on 4 vCPUs (AMD EPYC), summing to 64 s.", "r²SCAN single point, 9 runs (spin-polarised): from 17 s (14 atoms, 7×7×7 k-mesh) to 48 s (28 atoms, 108 k-points, light settings) on 16 vCPUs (AMD EPYC), summing to 4.5 min.", "r²SCAN relaxation, 2 runs (spin-polarised): 16 s (14 atoms, 5×5×5 k-mesh, 5 steps) and 34 s (28 atoms, 32 k-points, 6 steps) on 16 vCPUs (AMD EPYC).", "r²SCAN single point with band energies, 5 runs (14 atoms, 7×7×7 k-mesh, spin-polarised): from 17 s (bands at 2 k-points) to 51 s (bands at 109 k-points) on 16 vCPUs (AMD EPYC), summing to 2.4 min.", "Together these used 2.1 vCPU-hours."]}}